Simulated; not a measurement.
{"formula": "Mn3FeCr2(PO4)6", "space_group": "P1", "property": "relaxed structure and formation energy", "method": {"name": "r²SCAN+U (U = 1.7 eV on Mn, 2.5 eV on Fe and 1 eV on Cr)", "program": "dft", "known_error": "On oxides and halides with a U in our tests, it missed measured formation enthalpies by 0.03 eV per atom and volumes by 1% on average. Its competing phases and elements may have used any of our builds. Put on one zero, their energies agreed within 0.13 meV per atom in nine of ten, but about one magnetic run in fifty ended in another state."}, "notes": ["A learned potential took the relaxation's first steps, and DFT finished it. No distortion of lower symmetry was looked for, except any that an order of spins or orbitals brings, so the crystal may be unstable against one.", "The hull is built from a list of measured and predicted phases of these elements, in the same method. Most of those were relaxed by a learned potential and then loosely by DFT, which in a few left the potential's cell as it was.", "The energies of the metals with a U, and of O₂, F₂ and Cl₂, each have a shift that is fitted to measured formation enthalpies.", "A label such as Mn1 counts that element's sites, in the structure's order.", "The formation energy is relative to Mn's fitted energy, Fe's fitted energy, Cr's fitted energy, black P (measured enthalpies usually start from red P or else from white P, which lies higher) and O₂'s fitted energy.", "Its gap is called direct or indirect in the zone of the magnetic cell, which is twice as large as the crystal's primitive cell and folds its bands.", "In our tests on oxides, the gap in r²SCAN with a U missed measured ones by 0.5 eV on average, and was about as often too wide as too narrow.", "r²SCAN+U can choose the wrong magnetic order, or give one to a crystal that really has none.", "With a U, an order of the d orbitals can distort a crystal far more than it really does."], "caution": "Some of these results are doubtful; see the notes after them.", "structure": {"cell": {"a": 8.193, "b": 8.264, "c": 8.434, "alpha": 61.51, "beta": 62.12, "gamma": 62.16}, "sites": [["Mn", "1a", 0, 0, 0], ["Mn", "1a", 0.2076, 0.2137, 0.2147], ["Mn", "1a", 0.4912, 0.5082, 0.4999], ["Fe", "1a", 0.7001, 0.7132, 0.7144], ["Cr", "1a", 0.3494, 0.3593, 0.3595], ["Cr", "1a", 0.848, 0.8606, 0.856], ["P", "1a", 0.0982, 0.8119, 0.4115], ["P", "1a", 0.2975, 0.6095, 0.9127], ["P", "1a", 0.4005, 0.1122, 0.806], ["P", "1a", 0.6004, 0.9078, 0.3074], ["P", "1a", 0.8088, 0.3998, 0.1048], ["P", "1a", 0.8908, 0.3153, 0.6078], ["O", "1a", 0.0254, 0.8438, 0.2633], ["O", "1a", 0.0911, 0.7702, 0.9297], ["O", "1a", 0.0973, 0.308, 0.4639], ["O", "1a", 0.1702, 0.9713, 0.3688], ["O", "1a", 0.2432, 0.0405, 0.8405], ["O", "1a", 0.2621, 0.607, 0.4244], ["O", "1a", 0.2793, 0.4512, 0.1165], ["O", "1a", 0.3341, 0.5456, 0.7579], ["O", "1a", 0.3626, 0.1833, 0.9563], ["O", "1a", 0.4185, 0.2672, 0.6002], ["O", "1a", 0.4392, 0.1125, 0.296], ["O", "1a", 0.4518, 0.6817, 0.8817], ["O", "1a", 0.53, 0.7525, 0.339], ["O", "1a", 0.6024, 0.4097, 0.2501], ["O", "1a", 0.6057, 0.9534, 0.7901], ["O", "1a", 0.6662, 0.8639, 0.4672], ["O", "1a", 0.7392, 0.3683, 0.5212], ["O", "1a", 0.7543, 0.931, 0.1046], ["O", "1a", 0.7945, 0.6067, 0.9531], ["O", "1a", 0.8348, 0.464, 0.695], ["O", "1a", 0.8648, 0.2439, 0.0257], ["O", "1a", 0.9018, 0.1078, 0.7527], ["O", "1a", 0.9485, 0.7915, 0.6157], ["O", "1a", 0.9604, 0.3581, 0.1856]], "relaxed_in": "r²SCAN+U (U = 1.7 eV on Mn, 2.5 eV on Fe and 1 eV on Cr)", "before_relaxation": {"source": "a calculated one from the Materials Project", "space_group": "R3", "cell": {"a": 8.657, "c": 20.41}, "sites": [["Mn", "3a", 0, 0, 0], ["Mn", "3a", 0, 0, 0.2095], ["Mn", "3a", 0, 0, 0.4999], ["Fe", "3a", 0, 0, 0.7082], ["Cr", "3a", 0, 0, 0.3552], ["Cr", "3a", 0, 0, 0.8541], ["P", "9b", 0.0001, 0.2982, 0.6047], ["P", "9b", 0.0349, 0.6675, 0.7717], ["O", "9b", 0.008, 0.7997, 0.1675], ["O", "9b", 0.0088, 0.8342, 0.7817], ["O", "9b", 0.0113, 0.2046, 0.6659], ["O", "9b", 0.0118, 0.178, 0.2834], ["O", "9b", 0.1327, 0.4595, 0.2085], ["O", "9b", 0.133, 0.6738, 0.7091], ["O", "9b", 0.166, 0.4909, 0.5935], ["O", "9b", 0.1665, 0.6756, 0.0939]]}}, "values": {"formation_energy_eV_per_atom": -2.282, "energy_above_hull_meV_per_atom": 77, "band_gap_eV": 1.17, "gap_is_direct": false, "least_direct_gap_eV": 1.19, "density_g_per_cm3": 3.53, "volume_Å3_per_atom": 11.7, "magnetic_order": "antiferromagnetic", "kind_of_order_is_decided_in_this_method": true, "net_moment_μB_per_formula_unit": 0.0, "dimensions_of_bonding": 3, "is_polar": true, "nearest_neighbours_Å": {"P–O": 1.49, "Mn–O": 1.86, "Fe–O": 1.87, "Cr–O": 1.98}, "neighbours": {"Mn1, Mn2 and Mn3": "6 O at 1.86 to 2.25 Å [MnO₆ octahedron, uneven bonds, angles 73 to 106°]", "Fe": "6 O at 1.87 to 2.13 Å [FeO₆ octahedron, uneven bonds, angles 73 to 105°]", "Cr1 and Cr2": "6 O at 1.98 to 2.14 Å [CrO₆ octahedron, angles 73 to 106°]", "P1, P2, P3, P4, P5 and P6": "4 O at 1.49 to 1.59 Å", "O1, O4, O5, O8, O9, O13, O17, O21 and O24": "1 P at 1.49 to 1.52 Å and 1 Mn at 1.86 to 2.03 Å (P–O–Mn 146 to 154°)", "O2, O6, O7, O10, O11 and O18": "1 P at 1.56 to 1.59 Å, 1 Mn at 1.95 to 2.02 Å and 1 Cr at 2.05 to 2.14 Å", "O3, O14 and O22": "1 P at 1.55 Å, 1 Cr at 1.98 to 2.00 Å and 1 Mn at 2.22 to 2.25 Å", "O12, O16 and O20": "1 P at 1.51 Å and 1 Fe at 1.87 to 1.93 Å (P–O–Fe 143 to 153°)", "O15, O19 and O23": "1 P at 1.56 to 1.57 Å, 1 Cr at 2.01 to 2.05 Å and 1 Fe at 2.06 to 2.13 Å"}, "shortest_distances_of_other_pairs_Å": {"Mn–Cr": 2.88, "Fe–Cr": 2.92}, "lowest_mixture_of_other_formulas": [{"formula": "MnPO4", "space_group": "P2_1/c", "share_of_atoms": 0.5, "formation_energy_eV_per_atom": -2.34, "structure_is_by_analogy": true}, {"formula": "CrPO4", "space_group": "Imma", "share_of_atoms": 0.333, "formation_energy_eV_per_atom": -2.47, "structure_is_from": "the Materials Project"}, {"formula": "FePO4", "space_group": "P-1", "share_of_atoms": 0.167, "formation_energy_eV_per_atom": -2.197, "structure_is_from": "the Materials Project"}], "energy_above_that_mixture_meV_per_atom": 77}, "notes_on_the_results": {"notes": ["The crystal's relaxation began in space group R3 with 36 atoms in the primitive cell, and didn't keep that symmetry.", "Through its 6 O, each Mn shares a face with 1 Cr, and corners with 6 P. Through its 6 O, Fe shares a face with 1 Cr, and corners with 6 P. Through its 6 O, Cr1 shares faces with 2 Mn, and corners with 6 P. Through its 6 O, Cr2 shares faces with 1 Mn and 1 Fe, and corners with 6 P. Through its 4 O, each P shares corners with 3 Mn, 1 Fe and 2 Cr.", "The FePO₄ in the mixture lies 17 meV per atom below a measured form, which is in space group P3_121 (COD 1518115).", "No other structure of this formula was found to lie lower.", "Occupations of the d shells' natural orbitals, out of 1 for each spin, with U = 1 eV on Cr and 2.5 eV on Fe and 1.7 eV on Mn: Mn1, majority 0.99 × 3, 0.98, 0.39 and minority 0.22, 0.15, 0.09, 0.07, 0.06; Mn2, majority 0.99 × 3, 0.98, 0.40 and minority 0.22, 0.15, 0.09, 0.07, 0.06; Mn3, majority 0.99 × 3, 0.98, 0.41 and minority 0.22, 0.14, 0.09, 0.07, 0.06; Fe, majority 1.00, 0.99 × 4 and minority 0.22, 0.21, 0.12, 0.11, 0.08. Other sites are left out.", "The electrons with a U may settle in several states, and this is the lowest that a search found in this cell. The orbitals with a U have less symmetry than the starting structure, and the atoms were free to follow."]}, "run_times": {"relaxation_and_ground_state": ["The learned potential PET-OMat, first guess at the structure, which DFT may not use (36 atoms): 10 s on 4 vCPUs (Intel Xeon).", "r²SCAN+U single point (36 atoms, 3×3×3 k-mesh, spin-polarised): 25 s on 16 vCPUs (AMD EPYC).", "r²SCAN+U search for the lowest filling of the orbitals, 2 runs (36 atoms, spin-polarised, light settings): 3.7 min (8 k-points) and 29 min (9 k-points) on 4 vCPUs (Intel Xeon).", "r²SCAN+U search for the lowest filling of the orbitals (72 atoms, 4 k-points, spin-polarised, light settings): 40 s on 16 vCPUs (Intel Xeon).", "r²SCAN+U single point, 64 runs (spin-polarised): from 20 s (36 atoms, 3×3×3 k-mesh) to 8.1 min (72 atoms, 72 k-points) on 16 vCPUs, summing to 65 min.", "r²SCAN+U relaxation, 9 runs (spin-polarised): from 64 s (36 atoms, 3×3×3 k-mesh, 9 steps) to 6.3 min (36 atoms, 48 k-points, 7 steps) on 16 vCPUs, summing to 23 min.", "r²SCAN+U single point with band energies, 3 runs (72 atoms, 72 k-points, spin-polarised): from 2.1 min (bands at 22 k-points) to 2.9 min (bands at 38 k-points) on 16 vCPUs (AMD EPYC), summing to 7.4 min.", "Together these used 28 vCPU-hours."]}}